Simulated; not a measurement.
{"formula": "Mg3(BO3)(OH)3", "space_group": "P6_3/m", "property": "electronic permittivity and Born charges", "method": {"name": "HSE06 perturbation theory, with the ions held, on the structure from r²SCAN", "program": "dft", "known_error": "In our tests of HSE06 on 19 crystals without moments, the electronic permittivity was typically 2% from the measured one, and at worst 35% too low, but no tested crystal was molecular or hydrogen-bonded."}, "notes": ["The indices and the reflectance, at normal incidence, hold well below the gap and above the vibrations, and the polarisability is by Clausius and Mossotti's relation. A single permittivity is a mean over directions, and the single index and the reflectance follow from the mean electronic permittivity. The principal indices are listed lowest first, and the birefringence is their spread.", "Tensors have x along a and y in the plane of a and b, and a Born tensor is that of the atom at its site's listed position, with a row for each direction of the field. An element's sites are numbered in the structure's order.", "The structure's stability wasn't tested in HSE06.", "The remaining notes are on the crystal's structure and ground state.", "The gap in r²SCAN is typically 20 to 30% too narrow, by our tests."], "values": {"electronic_permittivity": 2.56, "refractive_index": 1.6, "principal_refractive_indices": [1.579, 1.611, 1.611], "birefringence": 0.031, "reflectance_below_the_gap": 0.053, "electronic_polarisability_Å3_per_formula_unit": 9.05, "electronic_permittivity_tensor": [[2.59, 0, 0], [0, 2.59, 0], [0, 0, 2.49]], "born_charges_e": [{"site": "Mg", "mean": 2.06, "tensor": [[2.01, 0, 0], [0.02, 2.1, 0], [0, 0, 2.08]]}, {"site": "H", "mean": 0.36, "tensor": [[0.28, -0.2, 0], [-0.2, 0.33, 0], [0, 0, 0.46]]}, {"site": "B", "mean": 2.04, "tensor": [[2.69, -0.01, 0], [0.01, 2.69, 0], [0, 0, 0.76]]}, {"site": "O1", "mean": -1.74, "tensor": [[-2.36, -0.36, 0], [-0.37, -1.55, 0], [0, 0, -1.3]]}, {"site": "O2", "mean": -1.37, "tensor": [[-1.18, 0.23, 0], [0.21, -1.43, 0], [0, 0, -1.49]]}]}, "structure": {"cell": {"a": 9.013, "c": 3.15}, "sites": [["Mg", "6h", 0.3767, 0.0336, 0.25], ["H", "6h", 0.1712, 0.1667, 0.25], ["B", "2c", "1/3", "2/3", 0.25], ["O", "6h", 0.1572, 0.6013, 0.25], ["O", "6h", 0.292, 0.2064, 0.25]], "relaxed_in": "r²SCAN", "starting_structure": "a calculated one from the Materials Project"}, "ground_state": {"method": "r²SCAN", "program": "dft", "energy_above_hull_meV_per_atom": 11, "magnetic_order": "none"}, "run_times": {"this_property": ["HSE06 single point (26 atoms, 20 k-points): 10 s on 16 vCPUs (AMD EPYC).", "HSE06 DFPT permittivity and Born charges with their ground state (26 atoms, 20 k-points, further k-points of its own for the field's response): 53 s on 16 vCPUs (AMD EPYC).", "Together these used 17 vCPU-minutes."]}}